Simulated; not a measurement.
{"formula": "Gd3GaO6", "space_group": "Cmc2_1", "property": "core-level shift in X-ray photoemission", "of": {"line": "Ga 2p", "reference": "gallium, in space group 64"}, "method": {"name": "r²SCAN without spin–orbit coupling, with a core electron taken out of one atom in a supercell of 40 atoms, and the valence electrons relaxed (ΔSCF). Our own script subtracts the reference crystal's result", "program": "VASP 6.6.1, with our DFT code and pydefect 0.10.1 for a charged supercell's images", "known_error": "Our only tests on magnets were ten lines of Fe, Co, Ni, NiO, Co₃Sn₂S₂, CuBi₂O₄ and VN (to which r²SCAN gives moments), of which divalent Cu's lay 1.5 eV below the measured one, and the others from 0.7 below to 0.4 above, while in ionic oxides without moments most lines were about 1 eV too high."}, "notes": ["The hole leaves the supercell charged. The screening part includes a correction of +0.56 eV for its periodic images, with the electrons' permittivity of 4.5 to 4.6 that our DFT code gives in PBEsol.", "Counted from the valence band's top, as the known error's measurements of such crystals are too, a shift tells as much of that top as of the atom's charge. Counted from the Fermi level, as most spectra are, the line would lie higher by up to that top's real distance from the conduction band. The top is r²SCAN's, whose error differs between kinds of state, so a small shift between two crystals with unlike tops may be the functional's.", "The f states of Gd are treated as ordinary bands, without spin–orbit coupling or a correction for their correlation. If they lie at the valence band's top, the energy, which is counted from there, is less sure than usual.", "A positive shift is a higher binding energy than the reference's. The initial-state part is from the level's depth in the ground state, and the screening part is positive where the hole is screened less well than in the reference. Satellites, vibrations and surfaces are left out.", "The level's depth is from the crystal's own cell, and the screening part from two runs of the supercell with the same settings, with the hole and without. There the hole's atom is a species of its own, and the others may have softer PAW files.", "The reference was calculated at its measured structure.", "The remaining notes are on the crystal's structure and ground state.", "The gap in r²SCAN is typically 20 to 30% too narrow, by our tests.", "r²SCAN can choose the wrong magnetic order, or give one to a crystal that really has none."], "caution": "The crystal's structure or ground state is in some doubt; see the notes after the results.", "values": {"binding_energy_from_the_valence_band_top_eV": 1115.15, "binding_energy_shift_eV": -1.25, "initial_state_part_eV": -3.17, "screening_part_eV": 1.92, "counted_from": "the valence band's top", "reference_counted_from": "the Fermi level"}, "structure": {"cell": {"a": 8.985, "b": 11.263, "c": 5.477}, "sites": [["Gd", "4a", 0, 0.1032, 0], ["Gd", "8b", 0.193, 0.3944, 0.0452], ["Ga", "4a", 0, 0.3074, 0.5777], ["O", "4a", 0, 0.2845, 0.2456], ["O", "4a", 0, 0.4595, 0.7143], ["O", "8b", 0.1562, 0.2375, 0.7508], ["O", "8b", 0.16, 0.0152, 0.2741]], "relaxed_in": "r²SCAN", "starting_structure": "a measured one from the Crystallography Open Database"}, "ground_state": {"method": "r²SCAN", "program": "our DFT code", "energy_above_hull_meV_per_atom": 0, "magnetic_order": "antiferromagnetic", "kind_of_order_is_decided_in_this_method": false}, "notes_on_the_results": {"notes": ["The spins were started in the crystal's antiferromagnetic order. The reference, gallium, is calculated with no moments allowed, so any shift includes what the moments themselves do.", "The remaining notes are on the crystal's structure and ground state.", "The magnetic order is undecided, since the lowest states are too close to rank with confidence."]}, "run_times": {"this_property": ["Our DFT code, PBEsol DFPT permittivity and Born charges with their ground state (20 atoms, 48 k-points, further k-points of its own for the field's response, spin-polarised): 65 s on 16 vCPUs (AMD EPYC).", "pydefect, image-charge correction: 2 s on 4 vCPUs (AMD EPYC).", "Its runs, timed or not, include those on its reference."]}}